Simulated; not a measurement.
{"formula": "Sb8Se3", "space_group": "R-3m", "property": "electric field gradients and quadrupole couplings", "method": {"name": "r²SCAN+rVV10", "program": "dft", "known_error": "In our tests on 74 crystals, 83 quadrupole couplings of various elements lay typically 10% from the measured ones, and within 25% four times in five, though small ones can be far off."}, "notes": ["The gradients are for atoms at rest. Vzz is the tensor's principal value of largest size. A coupling is the size of eQVzz/h, for the isotope's tabulated quadrupole moment Q (Stone, IAEA, INDC(NDS)-0833, 2021). A site's number counts its element's sites in the structure's order.", "Spin–orbit coupling is left out, which can move the gradients at and beside Sb. In our tests it moved some heavy elements' by next to nothing, and Bi's in Bi₂Se₃ by over half."], "caution": "The crystal's structure or ground state is in some doubt; see the notes after the results.", "values": {"sites": {"Sb1": {"Vzz_1e21_V_per_m2": -4.99, "asymmetry": 0.0, "Vzz_axis": "along c", "isotope": "121Sb", "quadrupole_coupling_size_MHz": 65.5, "highest_NQR_line_MHz": 19.6}, "Sb2": {"Vzz_1e21_V_per_m2": -4.67, "asymmetry": 0.0, "Vzz_axis": "along c", "isotope": "121Sb", "quadrupole_coupling_size_MHz": 61.3, "highest_NQR_line_MHz": 18.4}, "Sb3": {"Vzz_1e21_V_per_m2": -5.06, "asymmetry": 0.0, "Vzz_axis": "along c", "isotope": "121Sb", "quadrupole_coupling_size_MHz": 66.5, "highest_NQR_line_MHz": 19.9}, "Sb4": {"Vzz_1e21_V_per_m2": -4.33, "asymmetry": 0.0, "Vzz_axis": "along c", "isotope": "121Sb", "quadrupole_coupling_size_MHz": 56.8, "highest_NQR_line_MHz": 17.0}, "Se1": {"Vzz_1e21_V_per_m2": 2.54, "asymmetry": 0.0}, "Se2": {"Vzz_1e21_V_per_m2": -5.65, "asymmetry": 0.0}}}, "structure": {"cell": {"a": 4.208, "c": 62.908}, "sites": [["Sb", "6c", 0, 0, 0.0906], ["Sb", "6c", 0, 0, 0.179], ["Sb", "6c", 0, 0, 0.3614], ["Sb", "6c", 0, 0, 0.4488], ["Se", "3a", 0, 0, 0], ["Se", "6c", 0, 0, 0.2819]], "relaxed_in": "r²SCAN+rVV10", "starting_structure": "a calculated one from the Alexandria database"}, "ground_state": {"method": "r²SCAN+rVV10", "program": "dft", "energy_above_hull_meV_per_atom": 19, "magnetic_order": "none"}, "notes_on_the_results": {"notes": ["By Löwdin's projections, Sb1's p orbital along the axis of Vzz holds 1.10 electrons, and the two across it 1.00 each on average; Sb2's p orbital along the axis of Vzz holds 1.11 electrons, and the two across it 1.03 each on average; Sb3's p orbital along the axis of Vzz holds 0.87 electrons, and the two across it 0.83 each on average. These counts move charge from anions to cations, so they compare only between sites with like neighbours, and to about 0.03 electron. In our tests an imbalance of under 0.2 electron followed the gradient poorly.", "The remaining notes are on the crystal's structure and ground state.", "The ground state's bands, in r²SCAN+rVV10, touch or overlap only slightly, and that functional can close a real gap."]}, "run_times": {"this_property": ["r²SCAN+rVV10 single point with electric field gradients (11 atoms, 169 k-points): 24 s on 4 vCPUs (AMD EPYC).", "r²SCAN+rVV10 single point (11 atoms, 169 k-points): 34 s on 4 vCPUs (AMD EPYC).", "Together these used 3.9 vCPU-minutes."]}}